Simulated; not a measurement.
{"formula": "Cu5AuGe2", "space_group": "I4/mmm", "property": "orbital make-up of the electronic states", "method": {"name": "r²SCAN, with Löwdin's projections of the states", "program": "our DFT code", "known_error": "In our tests on 61 crystals, our DFT code and VASP agreed within 0.05 eV on a centre and 1 point on a share nine times in ten, but another choice of orbitals often changes a share by 10 to 60% of itself, and typically moves a centre by 0.1 eV, or by 0.3 for an early metal's d and 0.7 for a metal's p."}, "notes": ["Our DFT code projects the states on free atoms' orbitals, made orthogonal by Löwdin's method, and our own script averages over energy, so counts and shares are approximate.", "A shell's centre is the mean energy of the middle 80% of its filled states, over all its element's atoms, and its marks are the means around their 10% and 90% points. Its count includes its share of the bonds, so a formally empty shell has one too.", "Energies are from the Fermi level, and states are counted down to −12 eV, or −17 for Ge 4s and Ge 4p. A shell may have gaps between its marks, so its centre is a mean and needn't be a level. Weight in a distant band can pull a mark far out, and the centre too.", "Densities of states are of both spins, and are converged to about 5%, except beside narrow peaks and in dips. Those at the Fermi level are averaged over about 0.1 eV, so beside a steep edge they take in its tail.", "The rest of the states lies in shells that aren't named, such as most elements' outer s, or in no orbital, as between the atoms. Most metals' empty p shells aren't projected on, so their neighbours' counts and shares take in part of that weight.", "These states are calculated without spin–orbit coupling, which would split Au 5d."], "values": {"filled_shells": {"Cu 3d": {"electrons_per_atom": 9.8, "centre_eV": -3.19, "lower_mark_eV": -4.6, "upper_mark_eV": -2.2}, "Au 5d": {"electrons_per_atom": 9.6, "centre_eV": -5.68, "lower_mark_eV": -7.0, "upper_mark_eV": -2.8}, "Ge 4s": {"electrons_per_atom": 1.6, "centre_eV": -8.9, "lower_mark_eV": -11.5, "upper_mark_eV": -1.8}, "Ge 4p": {"electrons_per_atom": 3.3, "centre_eV": -4.21, "lower_mark_eV": -7.5, "upper_mark_eV": -0.6}}, "states_at_the_fermi_level_per_eV_per_atom": 0.31, "mean_states_per_eV_per_atom_in_ranges_from_the_fermi_level": {"−1.5 to 0 eV": 0.44, "−0.3 to 0 eV": 0.31, "0 to 0.3 eV": 0.31, "0 to 1.5 eV": 0.26}, "shares_at_the_fermi_level_percent": {"Ge 4p": 42, "Cu 3d": 23, "Ge 4s": 8, "Au 5d": 4, "the rest": 23}, "states_at_the_fermi_level_per_eV_per_atom_of_its_element": {"Cu 3d": 0.11, "Au 5d": 0.11, "Ge 4s": 0.095, "Ge 4p": 0.51}}, "structure": {"cell": {"a": 5.37, "c": 7.434}, "sites": [["Cu", "2a", 0, 0, 0], ["Cu", "8f", 0.25, 0.25, 0.25], ["Au", "2b", 0, 0, 0.5], ["Ge", "4c", 0, 0.5, 0]], "relaxed_in": "r²SCAN", "starting_structure": "a calculated one from the Alexandria database"}, "ground_state": {"method": "r²SCAN", "program": "our DFT code", "energy_above_hull_meV_per_atom": 109, "magnetic_order": "none"}, "notes_on_the_results": {"notes": ["Within 1.5 eV of the Fermi level the density of states, per eV and atom and averaged over about 0.1 eV, is highest (0.68) at −1.25 eV. It stays above half of that from −1.58 to −0.33 eV, which reaches beyond those 1.5 eV. Within 1.5 eV of the Fermi level it is lowest (0.21) at the upper end of that range."]}, "run_times": {"this_property": ["Our DFT code, r²SCAN single point with density of states (8 atoms, 9×9×9 k-mesh, 17×17×17 k-mesh for the density of states): 19 s on 16 vCPUs (AMD EPYC)."]}}